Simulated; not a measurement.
{"formula": "Ba6PdCu", "space_group": "P-31c", "property": "surface energy and work function", "of": {"face": "(0 0 0 1)", "terminations": ["Cu, with 3 Ba at 1.93 Å beneath it as cut", "3 Ba, with Pd at 1.87 Å beneath it as cut"]}, "method": {"name": "r²SCAN on a slab", "program": "dft", "known_error": "In our r²SCAN tests on four faces of Fe and Ni, work functions were 0.25 to 1.0 eV too low, and Fe's mean surface energy matched measurement; other magnets' are untested."}, "notes": ["The slab was started in the crystal's magnetic order, and no other was tried at the face.", "The surface stress is rough: in our test on one face of a metal, it went from 0.8 to 1.9 N/m with the mesh and the thickness.", "The cut breaks 5.5 Ba–Cu (3.27 Å) bonds per nm², for the two new faces together.", "The slab's two sides differ, so its energy and stress are their means, and any pair of numbers is in the order of the terminations.", "The slab is bare and stoichiometric. A learned potential (PET-OMat) chose its cut and starting positions, from which r²SCAN relaxed it, with its middle held. A reconstruction may have been missed, and no other thickness was tried.", "The remaining notes are on the crystal's structure and ground state.", "r²SCAN can give a metal moments that are too large, or that the real one lacks, and can choose the wrong order."], "caution": "The crystal's structure or ground state is in some doubt; see the notes after the results.", "structure": {"cell": {"a": 7.938, "c": 15.184}, "sites": [["Ba", "12i", 0.0058, 0.3288, 0.123], ["Pd", "2b", 0, 0, 0], ["Cu", "2c", "1/3", "2/3", 0.25]], "relaxed_in": "r²SCAN", "starting_structure": "a calculated one from the Alexandria database", "slab": {"atoms": 16, "thickness_A": 15.2, "surface_cell": {"a": 7.94, "b": 7.94, "gamma": 120.0}}}, "values": {"mean_surface_energy_J_per_m2": 0.4, "work_function_eV": [2.94, 2.45], "mean_tensile_surface_stress_averaged_over_directions_N_per_m": -0.1, "outer_atoms_move_out_from_slab_middle_A": [{"Cu": -0.13}, {"Ba": -0.13}]}, "ground_state": {"method": "r²SCAN", "program": "dft", "energy_above_hull_meV_per_atom": 30, "magnetic_order": "ferromagnetic", "kind_of_order_is_decided_in_this_method": false}, "notes_on_the_results": {"notes": ["Another cut of this face gives 0.4 J/m².", "The remaining notes are on the crystal's structure and ground state.", "The magnetic order is undecided, since no order with opposed spins was tried."]}, "run_times": {"this_property": ["The learned potential PET-OMat, first guess at the structure, which DFT may not use (16 atoms): 8 s on 4 vCPUs (AMD EPYC).", "The learned potential PET-OMat, screening and relaxations of candidate slabs, 3 runs (at most 96 atoms): from 29 s (1 face) to 5.2 min (14 faces) on 16 vCPUs, summing to 7.6 min.", "r²SCAN relaxation in a fixed cell, 6 runs (spin-polarised, cell with vacuum): from 2.4 min (16 atoms, 25 k-points, 4 steps) to 72 min (32 atoms, 15 k-points, 6 steps) on 16 vCPUs, summing to 2.2 h.", "r²SCAN relaxation in a fixed cell (64 atoms, 9 k-points, spin-polarised, cell with vacuum, 20 steps): 2.7 h on 32 vCPUs (Intel Xeon).", "r²SCAN single point, 12 runs (spin-polarised): from 71 s (16 atoms, 49 k-points, cell with vacuum) to 2.6 h (64 atoms, 16 k-points, cell with vacuum) on 16 vCPUs, summing to 5.8 h.", "Together these used 218 vCPU-hours.", "These runs were for 7 cuts of its faces together."]}}